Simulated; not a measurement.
{"compound": "Ti(C5Me5)(C3H3N2)3", "formula": "C19H24N6Ti", "g_per_mol": 384.3, "ligands_with_charges_guessed_from_their_bond_lengths": {"C5Me5": "Cc1c(C)c(C)[c-](C)c1C, bound by 5 C", "C3H3N2": "c1cn[n-]c1, bound 1 by 1 N, 2 by 2 N"}, "crystal": "The start is a measured structure (at 193 K, Irfan Saeed et al., 2009, doi:10.1021/ic9004246; COD 4302248). As it's used here, it's in C2/c and is made of molecules, with 4 C19H24N6Ti in a primitive cell.", "method": "Plane-wave PAW DFT in VASP 6.6.1, at 520 eV, without spin–orbit coupling. rev-vdW-DF2 relaxed the crystal, with its cell and in its starting symmetry unless a mode at Γ proved clearly unstable, and the free molecule. r²SCAN-D4, r²SCAN+rVV10 and, in all but the dearest crystals, PBE0-D4 are single points on those structures. The compound is taken to stay this crystal and to evaporate whole: melting, other crystal forms, the loss of a ligand and decomposition weren't calculated, so a value doesn't show that it can be sublimed. Each molecule is in a cube that keeps it over 9 Å from its images, with a dipole correction. The crystal's k-mesh is 2×2×1 for its energies, in a primitive cell of 11.1×11.1×16.5 Å, and repeats over at least 10.5 Å for its relaxation. PBE0's exact exchange is cut off at 7 Å in both phases. No larger or smaller molecule was tried in the vapour. Its vibrations weren't calculated, so it has no vapour pressure, and the crystal's stability is untested.", "known_errors": ["In a check against measurements, rev-vdW-DF2 met our marks for enthalpies and temperatures, but missed our mark for changes between like compounds. They're mostly halides, carbonyls, cyclopentadienyls and β-diketonates, with no amide or alkoxide. Some vibrations, single points and gases' shapes were redone after its first scores.", "On 69 measured crystals the enthalpy's mean error was 13% in rev-vdW-DF2, 13% in r²SCAN-D4, 19% in r²SCAN+rVV10 and 11% in PBE0-D4, with biases of +8%, +3%, +17% and +3%. Part of that is the measurements', as two of one compound differ by 13% on average, in the 39 that have several. In rev-vdW-DF2 the change between 92 like pairs was off by 14 kJ/mol (81% of its mean size), with the right sign in 40 of the 53 changes of 10 kJ/mol or more.", "On 29, the kelvins at which a measured pressure is reached were off by 8%, 12%, 8% and 12%, in that order of methods, and the pressures by a mean 1.0, 1.6, 1.0 and 1.7 powers of ten. For the 16 metal-organics, hypothetical packings included, log10 of the calculated pressure over the measured one averaged +1.2, +1.9, +0.1 and +2.4, and 9 M(acac)3's entropies of sublimation were 12 to 20% too high, which r²SCAN+rVV10's high enthalpies offset.", "Hypothetical packings were off by 24% in 25 enthalpies and 15% in 6 temperatures, in rev-vdW-DF2. The worst temperature, ZrBr4's, was off by -44%.", "A second DFT program, our DFT code, repeated 44 early crystals' static energies on the same structures. It differed by a mean 1.5% in r²SCAN+rVV10, but was always lower in rev-vdW-DF2: by 4 to 7% for compounds with carbon, and by up to 18% for halides.", "In small crystals, 680 eV (six tested) or finer grids (five) moved the static energies by 0.6% at most. Another 3 Å on the least vacuum and the mesh's least repeat (eleven) moved them by up to 0.3%, or 2% in SbI3. A larger cell for the vibrations moved six crystals' entropies by up to 1.6%, and their lowest optical modes by up to 7%, but in 39 whose first cell had forces of over 0.04 eV/Å it moved the entropy by up to 6%, and in 17 of those a low mode by 10 to 58%. ", "For a random 30 early molecules of over 35 atoms, a longer search of the gas's shapes, from another seed, gained at most 0.6 kJ/mol (0.3% of the static energy). "], "spin": {"net_unpaired_electrons": "0", "about": "No other spin of the crystal's own molecule was calculated."}, "sublimation": [{"change": "Ti(C5Me5)(C3H3N2)3, crystal → Ti(C5Me5)(C3H3N2)3, gas", "static_energy_kJ_per_mol": {"rev-vdW-DF2": 143.6, "r²SCAN-D4": 131.8, "r²SCAN+rVV10": 151.3, "PBE0-D4": 127.5, "range": "23.8 kJ/mol, 17% of their mean size"}, "enthalpy_at_298_K_kJ_per_mol_guessed_as_2RT_less": {"rev-vdW-DF2": 138.6, "r²SCAN-D4": 126.9, "r²SCAN+rVV10": 146.3, "PBE0-D4": 122.6, "range": "23.7 kJ/mol, 18% of their mean size"}}], "parts_of_the_first_static_energy_kJ_per_mol": {"parting_the_rigid_molecules_in_rev-vdW-DF2": 150.7, "their_relaxing_in_the_gas_in_rev-vdW-DF2": -7.1, "the_D4_term_of_r²SCAN-D4": 84.2, "the_D4_term_of_PBE0-D4": 135.8}, "in_rev-vdW-DF2": {"mean_bonds_Å": {"measured": {"Ti–N": 2.072, "Ti–C": 2.377}, "relaxed_crystal": {"Ti–N": 2.077, "Ti–C": 2.382}, "gas": {"Ti–N": 2.074, "Ti–C": 2.384}}, "crystal": {"density_g_per_cm3": 1.382, "short_contacts_between_molecules_Å": {"N···H": 2.35, "H···H": 2.1, "C···H": 2.7, "Ti···C": 3.9}, "space_group": "C2/c", "hall_symbol": "-C 2yc", "cell_Å_and_degrees": [17.968, 13.142, 16.485, 90.0, 108.355, 90.0], "fractional_sites": "Ti 0.2361 0.4458 0.8240; N 0.2195 0.6477 0.9126; N 0.1814 0.5789 0.8513; N 0.1398 0.4495 0.7136; N 0.1903 0.3769 0.7062; N 0.3383 0.5308 0.8572; N 0.3376 0.4646 0.7940; C 0.1665 0.7190 0.9151; C 0.0926 0.6974 0.8557; C 0.0880 0.3732 0.5875; C 0.4531 0.5432 0.8327; C 0.1050 0.6078 0.8169; C 0.0770 0.4490 0.6423; C 0.1612 0.3291 0.6308; C 0.4076 0.5791 0.8823; C 0.4065 0.4700 0.7780; C 0.8998 0.8107 0.9420; C 0.3243 0.4684 0.0413; C 0.7606 0.6902 0.8088; C 0.1414 0.4397 0.9760; C 0.0987 0.2729 0.8269; C 0.3140 0.3268 0.9268; C 0.2807 0.3975 0.9716; C 0.2516 0.2726 0.8675; C 0.1976 0.3855 0.9411; C 0.1791 0.3098 0.8757; H 0.1843 0.7827 0.9595; H 0.0382 0.7404 0.8422; H 0.0497 0.3544 0.5237; H 0.0117 0.0677 0.8356; H 0.0641 0.5633 0.7672; H 0.0294 0.5035 0.6336; H 0.1933 0.2680 0.6119; H 0.9208 0.1363 0.9325; H 0.4179 0.4222 0.7292; H 0.9258 0.7669 0.0014; H 0.9105 0.7679 0.8893; H 0.9320 0.8833 0.9491; H 0.3276 0.4373 0.1046; H 0.3846 0.4813 0.0404; H 0.2947 0.5428 0.0343; H 0.8055 0.7086 0.7784; H 0.7785 0.6180 0.8439; H 0.7054 0.6759 0.7575; H 0.1339 0.3977 0.0309; H 0.1622 0.5164 0.9984; H 0.0833 0.4466 0.9280; H 0.0942 0.2510 0.7610; H 0.0834 0.2050 0.8579; H 0.0538 0.3309 0.8239"}, "gas": {"Ti(C5Me5)(C3H3N2)3": {"search": "The learned potential OrbMol-v2 relaxed 32 shaken starts, with any groups turned, and no other isomer tried. DFT relaxed the shape that it has in the crystal's start, and the potential's lowest. They ended within 0.3 kJ/mol. One ring was then turned halfway to its next atom and it was relaxed again, which gained under 0.3 kJ/mol, if anything.", "ligand_atoms_at_bonding_distance": "Ti has 5 C and 5 N", "dipole_D": 4.17, "structure_Å": "Ti -0.033 -0.010 0.246; N -2.171 0.233 -1.888; N -1.388 0.956 -1.028; N 0.601 0.936 1.969; N 0.091 1.878 1.150; N -1.466 -1.457 0.281; N -0.831 -1.479 1.474; C -2.847 1.123 -2.628; C -2.515 2.445 -2.271; C 0.740 2.885 3.033; C -2.411 -3.051 1.503; C -1.583 2.290 -1.256; C 1.002 1.508 3.114; C 0.164 3.072 1.770; C -2.425 -2.391 0.262; C -1.382 -2.441 2.236; C 1.398 -3.145 0.143; C 0.053 -2.047 -2.533; C 3.109 -0.792 1.421; C 0.962 0.946 -2.935; C 2.797 1.781 -0.443; C 1.491 -1.745 -0.374; C 0.885 -1.259 -1.572; C 2.249 -0.685 0.202; C 1.281 0.103 -1.745; C 2.114 0.464 -0.643; H -3.555 0.774 -3.379; H -2.904 3.374 -2.677; H 0.930 3.639 3.790; H -3.069 -3.849 1.832; H -1.051 3.044 -0.686; H 1.436 0.923 3.921; H -0.200 3.981 1.298; H -3.063 -2.515 -0.608; H -1.033 -2.633 3.247; H 0.388 -3.562 0.016; H 2.097 -3.802 -0.404; H 1.653 -3.202 1.210; H -0.192 -3.039 -2.130; H -0.890 -1.520 -2.750; H 0.599 -2.192 -3.481; H 2.625 -1.384 2.214; H 4.062 -1.291 1.175; H 3.348 0.196 1.837; H 1.713 0.775 -3.727; H -0.027 0.700 -3.347; H 0.969 2.019 -2.696; H 2.263 2.594 -0.955; H 2.869 2.047 0.622; H 3.824 1.750 -0.847"}}}, "run_times": ["r²SCAN single point on a molecule, to choose its spin, in VASP (50 atoms): 101 s on 16 vCPUs (AMD EPYC).", "rev-vdW-DF2 relaxation of a crystal and its cell in VASP (200 atoms): 2,029 s on 16 vCPUs (AMD EPYC).", "single points on a crystal, up to r²SCAN+rVV10, in VASP (200 atoms): 2,163 s on 16 vCPUs (AMD EPYC).", "single points on a crystal, up to PBE0, in VASP (200 atoms): 5,782 s on 32 vCPUs (AMD EPYC).", "rev-vdW-DF2 single point on a molecule in its crystal's shape, in VASP (50 atoms): 165 s on 16 vCPUs (AMD EPYC).", "a search of a molecule's shapes, with the learned potential OrbMol-v2 (50 atoms): 203 s on 8 vCPUs (Intel Xeon).", "rev-vdW-DF2 relaxation of a molecule in VASP, 3 runs (50 atoms): 1,413 to 2,163 s each on 16 vCPUs (AMD EPYC, Intel Xeon).", "single points on a molecule, up to r²SCAN+rVV10, in VASP (50 atoms): 811 s on 16 vCPUs (AMD EPYC).", "single points on a molecule, up to PBE0, in VASP (50 atoms): 303 s on 16 vCPUs (AMD EPYC)."]}